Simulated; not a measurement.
{"formula": "SrH4P2O6", "space_group": "P-1", "property": "electric field gradients and quadrupole couplings", "method": {"name": "r²SCAN+rVV10", "program": "dft", "known_error": "In our tests on 74 crystals, 83 quadrupole couplings of various elements lay typically 10% from the measured ones, and within 25% four times in five, though small ones can be far off."}, "notes": ["The gradients are for atoms at rest. Vzz is the tensor's principal value of largest size. A coupling is the size of eQVzz/h, for the isotope's tabulated quadrupole moment Q (Stone, IAEA, INDC(NDS)-0833, 2021). A site's number counts its element's sites in the structure's order.", "Our tests had no ²H. Where water or a CH₃, NH₃ or NH₄ group turns, a measured coupling is an average, and can be far smaller.", "The remaining notes are on the crystal's structure and ground state.", "The gap in r²SCAN+rVV10 is typically 20 to 30% too narrow, by our tests."], "caution": "Some of these results are doubtful; see the notes after them.", "values": {"sites": {"Sr": {"Vzz_1e21_V_per_m2": -5.42, "asymmetry": 0.79, "isotope": "87Sr", "quadrupole_coupling_size_MHz": 40.0, "highest_NQR_line_MHz": 6.31}, "H1": {"Vzz_1e21_V_per_m2": 1.7, "asymmetry": 0.03, "isotope": "2H", "quadrupole_coupling_size_MHz": 0.117, "highest_NQR_line_MHz": 0.089}, "H2": {"Vzz_1e21_V_per_m2": 3.05, "asymmetry": 0.09, "isotope": "2H", "quadrupole_coupling_size_MHz": 0.211, "highest_NQR_line_MHz": 0.163}, "H3": {"Vzz_1e21_V_per_m2": 1.72, "asymmetry": 0.02, "isotope": "2H", "quadrupole_coupling_size_MHz": 0.119, "highest_NQR_line_MHz": 0.09}, "H4": {"Vzz_1e21_V_per_m2": 2.74, "asymmetry": 0.13, "isotope": "2H", "quadrupole_coupling_size_MHz": 0.19, "highest_NQR_line_MHz": 0.148}, "P1": {"Vzz_1e21_V_per_m2": 4.91, "asymmetry": 0.29}, "P2": {"Vzz_1e21_V_per_m2": 4.32, "asymmetry": 0.38}, "O1": {"Vzz_1e21_V_per_m2": 7.42, "asymmetry": 0.03, "Vzz_axis": "towards a neighbouring P", "isotope": "17O", "quadrupole_coupling_size_MHz": 4.59, "highest_NQR_line_MHz": 1.38}, "O2": {"Vzz_1e21_V_per_m2": 7.15, "asymmetry": 0.13, "Vzz_axis": "towards a neighbouring P", "isotope": "17O", "quadrupole_coupling_size_MHz": 4.42, "highest_NQR_line_MHz": 1.32}, "O3": {"Vzz_1e21_V_per_m2": 11.7, "asymmetry": 0.71, "Vzz_axis": "at 29° to the line to its nearest atom, an H", "isotope": "17O", "quadrupole_coupling_size_MHz": 7.26, "highest_NQR_line_MHz": 2.01}, "O4": {"Vzz_1e21_V_per_m2": 7.36, "asymmetry": 0.16, "Vzz_axis": "towards a neighbouring P", "isotope": "17O", "quadrupole_coupling_size_MHz": 4.56, "highest_NQR_line_MHz": 1.36}, "O5": {"Vzz_1e21_V_per_m2": 11.2, "asymmetry": 0.9, "Vzz_axis": "at 31° to the line to its nearest atom, an H", "isotope": "17O", "quadrupole_coupling_size_MHz": 6.95, "highest_NQR_line_MHz": 1.87}, "O6": {"Vzz_1e21_V_per_m2": 7.67, "asymmetry": 0.19, "Vzz_axis": "towards a neighbouring P", "isotope": "17O", "quadrupole_coupling_size_MHz": 4.75, "highest_NQR_line_MHz": 1.41}}}, "structure": {"cell": {"a": 5.801, "b": 7.171, "c": 7.777, "alpha": 96.42, "beta": 104.84, "gamma": 107.02}, "sites": [["Sr", "2i", 0.1649, 0.2872, 0.4588], ["H", "2i", 0.0895, 0.7305, 0.0809], ["H", "2i", 0.2668, 0.0328, 0.942], ["H", "2i", 0.3481, 0.6045, 0.9469], ["H", "2i", 0.4397, 0.0503, 0.7099], ["P", "2i", 0.1735, 0.7623, 0.2708], ["P", "2i", 0.4511, 0.7259, 0.8377], ["O", "2i", 0.0736, 0.5717, 0.3326], ["O", "2i", 0.0978, 0.928, 0.3506], ["O", "2i", 0.275, 0.1395, 0.0386], ["O", "2i", 0.2891, 0.8567, 0.7847], ["O", "2i", 0.4734, 0.82, 0.3193], ["O", "2i", 0.4862, 0.6018, 0.6842]], "relaxed_in": "r²SCAN+rVV10", "starting_structure": "a measured one from the Crystallography Open Database"}, "ground_state": {"method": "r²SCAN+rVV10", "program": "dft", "energy_above_hull_meV_per_atom": 5, "magnetic_order": "none"}, "notes_on_the_results": {"notes": ["By Löwdin's projections, O3's p orbital along the axis of Vzz holds 1.46 electrons, and the two across it 1.80 each on average; O5's p orbital along the axis of Vzz holds 1.47 electrons, and the two across it 1.79 each on average; O6's p orbital along the axis of Vzz holds 1.55 electrons, and the two across it 1.76 each on average. These counts move charge from anions to cations, so they compare only between sites with like neighbours, and to about 0.03 electron. In our tests such counts followed large changes of a gradient, but not always those of about 10%.", "Where the asymmetry is near 1, Vzz's sign and axis say little."]}, "run_times": {"this_property": ["r²SCAN+rVV10 single point with electric field gradients (26 atoms, 144 k-points): 16 s on 16 vCPUs (AMD EPYC).", "r²SCAN+rVV10 single point (26 atoms, 144 k-points): 21 s on 16 vCPUs (AMD EPYC).", "Together these used 9.9 vCPU-minutes."]}}